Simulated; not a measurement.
{"formula": "AgNpZrS4", "space_group": "Imma", "property": "magnetic ground state among collinear orders", "method": {"name": "r²SCAN", "program": "dft", "known_error": "On compounds of Ce, Yb and the actinides in our tests, it told rightly whether a magnet has a net moment or is an antiferromagnet in 29 of 41, and gave moments to 30 of 43 that have no magnetic order."}, "notes": ["The moments are spins alone, and a site's is that within a sphere whose radius is about 0.4 of its atom's shortest bond.", "The values with spin–orbit coupling rest on a further run, with no atom moved and the spins started along c. All the others leave it out. A small change in an actinide's spin doesn't show that the coupling matters little.", "A partly filled 5f shell has several states in r²SCAN, and a calculation can end in one that is up to 0.1 eV per atom above the lowest, with another gap and another ranking of the magnetic orders.", "The moments on neptunium are the spins alone, without the orbital moment, which opposes the spin and is usually as large or larger. The real moments on neptunium, and their order, may be quite different, or they may vanish.", "r²SCAN puts the filled 5f levels of neptunium too high and the empty ones too low, which can close a gap.", "r²SCAN can give a metal moments that are too large, or that the real one lacks, and can choose the wrong order."], "caution": "Some of these results are doubtful; see the notes after them.", "structure": {"cell": {"a": 7.571, "b": 8.088, "c": 11.11}, "sites": [["Ag", "4e", 0, 0.25, 0.634], ["Np", "4a", 0, 0, 0], ["Zr", "4c", 0.25, 0.25, 0.25], ["S", "8h", 0, 0.0287, 0.2505], ["S", "8i", 0.2471, 0.25, 0.0197]], "relaxed_in": "r²SCAN", "starting_structure": "a calculated one from the Alexandria database"}, "values": {"magnetic_order": "antiferromagnetic", "kind_of_order_is_decided_in_this_method": false, "net_moment_μB_per_formula_unit": 0.0, "site_moments_μB": {"Np": [3.52, -3.52]}, "with_spin_orbit": {"sizes_of_spin_moments_μB": {"Np": 3.35}}, "without_it_on_the_same_k_points": {"sizes_of_spin_moments_μB": {"Np": 3.52}}, "list_of_orders": [{"order": "the ground state's order (spins opposed in none of the Np–Np pairs at 4.04 Å and all at 6.72 Å)", "energy_meV_per_magnetic_atom": -1.0}, {"order": "spins opposed in none of the Np–Np pairs at 4.04 Å and half at 6.72 Å", "energy_meV_per_magnetic_atom": -0.6}, {"order": "spins opposed in none of the Np–Np pairs at 4.04 Å and 1/4 at 6.72 Å", "energy_meV_per_magnetic_atom": -0.3}, {"order": "parallel spins", "energy_meV_per_magnetic_atom": 0}, {"order": "spins opposed in all of the Np–Np pairs at 4.04 Å and half at 6.72 Å", "energy_meV_per_magnetic_atom": 6.7}]}, "ground_state": {"method": "r²SCAN", "program": "dft", "energy_above_hull_meV_per_atom": 21}, "notes_on_the_results": {"notes": ["By their coarse meshes of k-points, the list's energies can be several meV off.", "The magnetic order is undecided, since the lowest states are too close to rank with confidence. One of them has a net moment of 4.0 μB per formula unit, and the values are for another. Spins are parallel out to 4.04 Å, and opposed in all of the Np–Np pairs at 6.72 Å and in none at 7.57 Å. The spins form alternating (001) layers, 5.6 Å apart.", "This is the lowest state found from eight collinear starts. The list's distances and energies, per Np, are from rougher runs with fewer k-points, on the structure relaxed from parallel spins. With the full k-points, and relaxed only where that promised a gain, this state lies 0.6 meV per Np below parallel spins. Relaxing this order promised next to no gain, so its structure is the one to which the parallel start relaxed. The list leaves out further states, from +4.4 up.", "The ground state's bands, in r²SCAN, touch or overlap only slightly, and that functional can close a real gap.", "Spin–orbit coupling takes the ground state's density of states at the Fermi level from 0.14 to 0.17 per eV per atom."]}}